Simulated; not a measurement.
{"formula": "CuC2N3", "space_group": "Cmcm", "property": "self-trapping of a carrier as a small polaron", "of": {"carrier": "electron"}, "method": {"name": "r²SCAN+rVV10 supercell at one k-point, searched from several distortions in PBEsol, with the carrier's self-interaction avoided by taking its energy from an orbital of the distorted, neutral cell and its forces from a run with a twentieth of it", "program": "VASP 6.6.1, with our DFT code for the permittivities", "known_error": "In 34 cases in oxides and halides, of which only three were free holes, it agreed with measurement on whether a carrier traps itself."}, "notes": ["A starting distortion around a single atom was calculated for C and Cu, and for no other element.", "The remaining notes are on the crystal's structure and ground state.", "The gap in r²SCAN+rVV10 is typically 20 to 30% too narrow, by our tests."], "values": {"trapping_energy_eV": 0.0}, "structure": {"cell": {"a": 3.37, "b": 5.791, "c": 15.611}, "sites": [["Cu", "4a", 0, 0, 0], ["C", "8f", 0, 0.1842, 0.1767], ["N", "4c", 0, 0.2846, 0.25], ["N", "8f", 0, 0.1197, 0.1059]], "relaxed_in": "r²SCAN+rVV10", "starting_structure": "a calculated one from the Materials Cloud three-dimensional crystals database, as copied in the data set Massive Atomic Diversity"}, "ground_state": {"method": "r²SCAN+rVV10", "program": "our DFT code", "energy_above_hull_meV_per_atom": 346, "magnetic_order": "none"}, "notes_on_the_results": {"notes": ["The supercell has 108 atoms, and its images lie 10.1 Å apart. In that cell, at one mean-value k-point, away from Γ, VASP relaxed three starting distortions with PBEsol, in which none bound the electron, and then the likeliest of them with r²SCAN+rVV10. In r²SCAN+rVV10, at that k-point, the undistorted cell's lowest empty orbital is 39% on C, 35% on Cu and 25% on N, counting only what lies within spheres about the atoms, which would miss much of it if it is s-like.", "No self-trapped electron was found. From the likeliest starting structure it spread too far to count as localised in both functionals, even when the forces that it exerts on the atoms were artificially increased. So the trapping energy is given as 0. A large polaron, wider than the cell, isn't ruled out."]}, "run_times": {"this_property": ["Our DFT code, r²SCAN single point, 2 runs (12 atoms): 7 s (288 k-points) and 9 s (60 k-points) on 4 vCPUs.", "Our DFT code, r²SCAN single point with band energies, 2 runs (12 atoms, 60 k-points): 5 s (bands at 12 k-points) and 13 s (bands at 106 k-points) on 4 vCPUs (Intel Xeon 6975P-C).", "Our DFT code, r²SCAN DFPT Γ-point phonons, permittivity and Born charges with their ground state (12 atoms, 128 k-points, further k-points of its own for the field's response): 2.3 min on 4 vCPUs (Intel Xeon Platinum 8488C)."]}}